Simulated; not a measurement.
{"formula": "CoTeO4", "space_group": "P2/m", "property": "orbital make-up of the electronic states", "method": {"name": "r²SCAN+U+rVV10 (U = 2.3 eV on Co), with Löwdin's projections of the states", "program": "our DFT code", "known_error": "In our tests on eleven compounds of Cr to Ni, VASP's U, which acts on other orbitals than our DFT code's, gave the d states 1 to 9 points more of the valence edge, in one made the lowest empty state another band's, and moved the d states' centre up by up to 0.4 eV and the anion's p down by up to 0.6 in the five where those were compared, while another choice of orbitals often changes a share by 10 to 60% of itself."}, "notes": ["Our DFT code projects the states on free atoms' orbitals, made orthogonal by Löwdin's method, and our own script averages over energy, so counts and shares are approximate.", "A shell's centre is the mean energy of the middle 80% of its filled states, over all its element's atoms, and its marks are the means around their 10% and 90% points. Its count includes its share of the bonds, so a formally empty shell has one too.", "What a shell has below the lowest energy that is counted, as in the 2s bands of N, O and F, is left out, so its count can be short.", "Energies are from the valence-band top, and states are counted down to −12 eV, or −17 for Te 5s. A shell may have gaps between its marks, so its centre is a mean and needn't be a level. Weight in a distant band can pull a mark far out, and the centre too.", "The U lowers the filled states of the shell that it acts on and raises the empty ones, so these figures depend on its size.", "The shares of the highest filled and the lowest empty state are means over any states that are degenerate with them. Those within 0.3 eV can differ, since a flatter band nearby can outweigh that state.", "The rest of the states lies in shells that aren't named, such as most elements' outer s, or in no orbital, as between the atoms. Most metals' empty p shells aren't projected on, so their neighbours' counts and shares take in part of that weight.", "These states are calculated without spin–orbit coupling, which would split Te 5p.", "The remaining notes are on the crystal's structure and ground state.", "In our tests on oxides, the gap in r²SCAN with a U missed measured ones by 0.5 eV on average, and was about as often too wide as too narrow.", "r²SCAN+U+rVV10 can choose the wrong magnetic order, or give one to a crystal that really has none."], "caution": "The crystal's structure or ground state is in some doubt; see the notes after the results.", "values": {"filled_shells": {"Co 3d": {"electrons_per_atom": 7.2, "centre_eV": -2.67, "lower_mark_eV": -5.4, "upper_mark_eV": -0.6}, "Te 5s": {"electrons_per_atom": 0.8, "centre_eV": -10.64, "lower_mark_eV": -11.7, "upper_mark_eV": -8.0}, "Te 5p": {"electrons_per_atom": 1.3, "centre_eV": -6.51, "lower_mark_eV": -7.7, "upper_mark_eV": -4.1}, "O 2p": {"electrons_per_atom": 5.0, "centre_eV": -3.7, "lower_mark_eV": -7.1, "upper_mark_eV": -1.4}}, "shares_within_0.3_eV_of_the_valence_band_top_percent": {"O 2p": 66, "Co 3d": 32, "Te 5p": 1, "the rest": 2}, "shares_within_0.3_eV_of_the_conduction_band_bottom_percent": {"O 2p": 41, "Te 5s": 27, "Co 3d": 8, "the rest": 25}, "shares_of_the_highest_filled_state_percent": {"O 2p": 67, "Co 3d": 31, "Te 5p": 1, "the rest": 1}, "shares_of_the_lowest_empty_state_percent": {"O 2p": 37, "Te 5s": 25, "Co 3d": 9, "the rest": 28}}, "structure": {"cell": {"a": 4.703, "b": 3.059, "c": 5.464, "beta": 113.61}, "sites": [["Co", "1a", 0, 0, 0], ["Te", "1f", 0, 0.5, 0.5], ["O", "2m", 0.2501, 0, 0.7181], ["O", "2n", 0.197, 0.5, 0.2611]], "relaxed_in": "r²SCAN+U+rVV10 (U = 2.3 eV on Co)", "starting_structure": "a calculated one from the Alexandria database"}, "ground_state": {"method": "r²SCAN+U+rVV10", "program": "our DFT code", "energy_above_hull_meV_per_atom": 154, "magnetic_order": "antiferromagnetic"}, "notes_on_the_results": {"notes": ["The remaining notes are on the crystal's structure and ground state.", "The crystal lies 154 meV per atom above another structure of this formula, one from the Materials Project in space group P2_1/c.", "The electrons with a U may settle in several states, and this is the lowest that a search found in this cell."]}, "run_times": {"this_property": ["Our DFT code, r²SCAN+U+rVV10 single point with density of states (12 atoms, 144 k-points, 1,296-point k-mesh for the density of states, spin-polarised): 35 s on 16 vCPUs (AMD EPYC)."]}}